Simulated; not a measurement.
{"formula": "ZrRuPt2", "space_group": "P4/mmm", "property": "Mössbauer parameters", "of": {"nucleus": "99Ru"}, "method": {"name": "r²SCAN", "program": "dft", "known_error": "In our tests its isomer shifts missed 11 measured ones by 0.06 mm/s on average, of a range of 1.9."}, "notes": ["The parameters are for atoms at rest. Velocities are for the γ ray of 89.4 keV. The coupling is eQVzz, for the excited level's tabulated quadrupole moment Q of +231 mb (Stone, IAEA, INDC(NDS)-0833, 2021).", "The isomer shift is against Ru metal, from the density at the nucleus by a straight line that is fitted to the measured shifts of 11 sites. Four of those are complex ions, which we calculated in salts of our own choice. We haven't compared this nucleus's calculated couplings with measured ones.", "Spin–orbit coupling is left out, which can move the gradients at and beside Pt. In our tests it moved some heavy elements' by next to nothing, and Bi's in Bi₂Se₃ by over half."], "structure": {"cell": {"a": 3.926, "c": 4.097}, "sites": [["Zr", "1a", 0, 0, 0], ["Ru", "1c", 0.5, 0.5, 0], ["Pt", "2e", 0, 0.5, 0.5]], "relaxed_in": "r²SCAN", "starting_structure": "a calculated one from the Alexandria database"}, "values": {"sites": {"Ru": {"isomer_shift_mm_per_s": -0.31, "quadrupole_coupling_mm_per_s": -0.24, "Vzz_1e21_V_per_m2": -3.16, "asymmetry": 0, "Vzz_axis": "along c"}}}, "ground_state": {"method": "r²SCAN", "program": "dft", "energy_above_hull_meV_per_atom": 27, "magnetic_order": "none"}, "notes_on_the_results": {"notes": ["By Löwdin's projections, Ru's d orbitals hold 7.41 electrons, and dxy + dx²−y² − (dxz + dyz)/2 − dz² is +0.13, with z along the axis of Vzz. These counts move charge from anions to cations, so they compare only between sites with like neighbours, and to about 0.03 electron. A positive imbalance makes Vzz more positive, but uneven p orbitals, which aren't counted, often outweigh it."]}, "run_times": {"this_property": ["r²SCAN single point with electric field gradients (4 atoms, 15,200 k-points): 16 s on 16 vCPUs (AMD EPYC).", "r²SCAN single point with electric field gradients (4 atoms, 6,300 k-points): 24 s on 4 vCPUs (AMD EPYC).", "r²SCAN single point (4 atoms, 3,168 k-points): 17 s on 4 vCPUs (AMD EPYC).", "Together these used 7.0 vCPU-minutes."]}}